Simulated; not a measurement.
{"formula": "TiFeRh4Zn2", "space_group": "P4/mmm", "property": "optical response and colour of a metal", "method": {"name": "r²SCAN", "program": "dft", "known_error": "In our tests on 21 metals, its reflectance near 633 nm missed the measured one by 4 percentage points in the median, but by 19 to 28 in copper, TiN and AuAl₂, and in an earlier test by 38 in VN."}, "notes": ["The spectrum is that of independent particles, without local fields or spin–orbit coupling. The free electrons' damping isn't calculated, but taken as 0.1 eV. The transitions between bands are smeared by 0.1 eV, and their lifetimes, which would smooth peaks and dips, are left out.", "A reflectance is a flat surface's at normal incidence, and the colour is that of its mirror reflection in daylight. They and ε are means over polarisations. The film is free-standing and has that mean ε, and the sunlight is AM1.5G. The sphere is far smaller than the wavelength, and a value for a range is a mean over photon energy. The dip is the lowest clear local minimum from 390 to 750 nm, and its place is only rough.", "These are the figures of the magnetic order that is given, and can change much with that order. The plasma energy and colour can be far off if the moments are false.", "The lowest plasmon is taken as the first energy at which ε₁ rises through zero with an ε₂ under 2, or under 5 if that zero is sharp. The strongest peak of energy loss can lie far higher. Over 8 eV ε₁ often grazes zero, so the plasmon can be many eV wide, and another zero could have counted. Its energy hasn't been tested against measurement.", "The remaining notes are on the crystal's structure and ground state.", "r²SCAN can give a metal moments that are too large, or that the real one lacks, and can choose the wrong order."], "structure": {"cell": {"a": 4.243, "c": 6.012}, "sites": [["Ti", "1a", 0, 0, 0], ["Fe", "1d", 0.5, 0.5, 0.5], ["Rh", "4i", 0, 0.5, 0.253], ["Zn", "1b", 0, 0, 0.5], ["Zn", "1c", 0.5, 0.5, 0]], "relaxed_in": "r²SCAN", "starting_structure": "a calculated one from the Open Quantum Materials Database"}, "values": {"unscreened_plasma_energy_of_free_electrons_eV": 3.22, "least_unscreened_plasma_energy_over_polarisations_eV": 2.88, "polarisation_of_plasmon_and_onset": "across c", "lowest_plasmon_eV": 13.55, "interband_onset_eV": null, "reflectance_percent": {"450 nm": 59, "550 nm": 56, "633 nm": 55, "650 nm": 56}, "permittivity_at_633_nm": {"ε1": 9.3, "ε2": 28}, "dip_in_reflectance": {"wavelength_nm": 620, "reflectance_percent": 55}, "interband_ε2": {"0.5 eV": 22, "0.75 eV": 30, "1 eV": 41, "1.25 eV": 37, "1.5 eV": 32, "2 eV": 28, "3 eV": 25, "5 eV": 7.6}, "colour_CIELAB": {"L*": 80, "a*": 0, "b*": -3, "C*": 3}, "sunlight_absorbed_by_an_opaque_piece_percent": 42, "daylight_through_a_10_nm_film_percent": 14, "width_of_hyperbolic_range_eV": 0.0, "absorption_of_a_small_sphere_in_water_um2_per_um3": {"400 to 700 nm": 8.6, "700 to 1350 nm": 3.4}, "mean_interband_ε2_from_800_to_2500_nm": 34}, "ground_state": {"method": "r²SCAN", "program": "dft", "energy_above_hull_meV_per_atom": 0, "magnetic_order": "ferromagnetic"}, "notes_on_the_results": {"notes": ["The free electrons' plasma energy is 3.22 eV (3.4 across c and 2.9 along c). The plasmon is given for light polarised across c, where the crystal conducts best. That polarisation's ε₁ first rises through zero at 0.46 eV, but with an ε₂ of 35 that is too damped to count as a plasmon. The lowest zero that is sharp, or has little loss, is the plasmon at 13.55 eV.", "Up to 8 eV, the mean ε₂ of the transitions between bands has a local peak of 41 at 1.1 eV. For light polarised across c, the ε₂ of the transitions between bands is already over 1 at 0.3 eV, the lowest energy that is looked at, so no onset is given. A clear window, in which it stays under 1 just above the plasmon, is looked for only where the plasmon lies under 5 eV.", "At 633 nm, depending on the polarisation, it reflects 56% across c and 53% along c, a contrast of 3 points.", "The absorption of a small sphere of it in water has no strong, clear peak between 0.5 and 5 eV, but rises to 69 μm² per μm³ by 5 eV. The sphere's plasmon needs ε₁ near −3.5 and a small ε₂.", "From 2.61 eV to 2.84 eV, ε₁ is negative for one polarisation and positive for another, and that is the widest of several such stretches. But to count as hyperbolic it has to be larger in size than ε₂ in both, and no such range is 0.05 eV wide. Within that stretch it comes nearest at 2.66 eV, where ε is 2.0 + 27i across c and −2.5 + 33i along c."]}, "run_times": {"this_property": ["r²SCAN single point with independent-particle optics (8 atoms, 810 k-points, 405-point k-mesh for the optics, 128 bands, k·p interpolation between the k-points, spin-polarised): 2.5 min on 4 vCPUs (AMD EPYC)."]}}